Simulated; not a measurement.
{"formula": "TlCaYCl6", "space_group": "P-31c", "property": "effective masses", "method": {"name": "r²SCAN+rVV10 without spin–orbit coupling or phonons, as the bare bands' conductivity masses, averaged over each edge's carriers at 300 K", "program": "The DFT code and BoltzTraP2 26.3.1", "known_error": "Without spin–orbit coupling, masses in compounds of Tl, Pb, Bi, Po or At can be far off, and in our tests on two lead chalcogenides were about four times the measured ones or more."}, "notes": ["A carrier's mass is the harmonic mean over directions.", "The distance to the next band is the least at one k-point, among the states within 0.1 eV of the edge.", "Spin–orbit coupling on its heavy atoms can change the masses markedly.", "The remaining notes are on the crystal's structure and ground state.", "The gap of a halide in r²SCAN+rVV10 is typically 25 to 35% too narrow, by our tests.", "With spin–orbit coupling a gap in r²SCAN+rVV10 is usually too narrow, so it needn't be nearer the real one than the gap without."], "values": {"electron_mass_mₑ": 1.8, "electron_masses_by_direction_mₑ": {"in the ab plane": 2.2, "along c": 1.4}, "electron_density_of_states_mass_mₑ": 3.6, "effective_density_of_conduction_states_at_300_K_per_cm3": 1.7e+20, "conduction_bottom_at": "M", "distance_to_the_next_conduction_band_eV": 0.0, "hole_mass_mₑ": 0.98, "hole_masses_by_direction_mₑ": {"in the ab plane": 1.0, "along c": 0.92}, "hole_density_of_states_mass_mₑ": 0.93, "effective_density_of_valence_states_at_300_K_per_cm3": 2.3e+19, "valence_top_at": "Γ", "distance_to_the_next_valence_band_eV": 0.35}, "structure": {"cell": {"a": 7.049, "c": 13.016}, "sites": [["Tl", "2b", 0, 0, 0], ["Ca", "2c", "1/3", "2/3", 0.25], ["Y", "2d", "2/3", "1/3", 0.25], ["Cl", "12i", 0.0091, 0.3795, 0.6339]], "relaxed_in": "r²SCAN+rVV10", "starting_structure": "a calculated one from the Alexandria database"}, "ground_state": {"method": "r²SCAN+rVV10", "program": "dft", "energy_above_hull_meV_per_atom": 33, "magnetic_order": "none"}, "run_times": {"this_property": ["r²SCAN+rVV10 single point with band energies, 6 runs (18 atoms, 32 k-points): from 7 s (bands at 26 k-points) to 34 s (bands at 320 k-points) on 16 vCPUs (AMD EPYC), summing to 1.9 min.", "BoltzTraP2, band interpolation and Boltzmann transport (18 atoms, 8 bands, 217 irreducible k-points): 14 s on 4 vCPUs (AMD EPYC).", "Together these used 31 vCPU-minutes."]}}